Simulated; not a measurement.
{"formula": "SbO(SO4)", "space_group": "P-1", "property": "surface energy and band edges", "of": {"face": "(0 1 0)", "termination": "O, with S at 1.43 Å and O at 1.65 Å beneath it as cut"}, "method": {"name": "r²SCAN on a slab, with HSE06 for the band edges that are marked so", "program": "dft", "known_error": "In our tests on ten faces, ionisation energies were on average 0.4 eV off in HSE06 and 0.8 in r²SCAN, and up to 1.1 and 1.7 too low (MgO), and seven faces' affinities 0.3 and 0.4 eV off on average, and up to 0.9 and 1.2; the surface energy is untested."}, "notes": ["The cut isn't flat, but goes round some atoms.", "The cut breaks 5.4 Sb–O (2.35 Å) bonds per nm², for the two new faces together.", "The slab is bare and stoichiometric. A learned potential (PET-OMat) chose its cut and starting positions, from which r²SCAN relaxed it, with its middle held. A reconstruction may have been missed.", "The values leave out spin–orbit coupling.", "The remaining notes are on the crystal's structure and ground state.", "The gap in r²SCAN is typically 20 to 30% too narrow, by our tests."], "caution": "Some of these results are doubtful; see the notes after them.", "structure": {"cell": {"a": 5.172, "b": 5.684, "c": 7.596, "alpha": 67.92, "beta": 70.12, "gamma": 87.89}, "sites": [["Sb", "1a", 0, 0, 0], ["Sb", "1b", 0, 0, 0.5], ["S", "2i", 0.4087, 0.6263, 0.2353], ["O", "2i", 0.0981, 0.9508, 0.758], ["O", "2i", 0.3073, 0.77, 0.0644], ["O", "2i", 0.2821, 0.3309, 0.8555], ["O", "2i", 0.3072, 0.7179, 0.4006], ["O", "2i", 0.3337, 0.3542, 0.3036]], "relaxed_in": "r²SCAN", "starting_structure": "a calculated one from the Alexandria database", "slab": {"atoms": 42, "thickness_A": 15.7, "surface_cell": {"a": 5.17, "b": 7.6, "gamma": 109.9}}}, "values": {"surface_energy_J_per_m2": 0.13, "ionisation_energy_eV": 8.06, "electron_affinity_eV": 5.7, "ionisation_energy_hse06_eV": 8.6, "electron_affinity_hse06_eV": 5.5, "gap_at_face_eV": 2.36, "tensile_surface_stress_averaged_over_directions_N_per_m": 0.9, "outer_atoms_move_out_from_slab_middle_A": {"O": -0.26}}, "ground_state": {"method": "r²SCAN", "program": "dft", "energy_above_hull_meV_per_atom": 64, "magnetic_order": "none"}, "notes_on_the_results": {"notes": ["The face is weakly bound and r²SCAN lacks long-range dispersion forces, so its surface energy may be too low."]}, "run_times": {"this_property": ["The learned potential PET-OMat, first guess at the structure, which DFT may not use (14 atoms): 15 s on 4 vCPUs (AMD EPYC).", "The learned potential PET-OMat, screening and relaxations of candidate slabs, 3 runs (at most 128 atoms): from 2.1 min (1 face) to 14 min (14 faces) on 16 vCPUs (AMD EPYC), summing to 19 min.", "r²SCAN relaxation in a fixed cell, 6 runs (cell with vacuum): from 17 s (28 atoms, 12 k-points, 7 steps) to 74 s (84 atoms, 9 k-points, 10 steps) on 16 vCPUs (AMD EPYC), summing to 4.2 min.", "r²SCAN single point, 9 runs: from 7 s (42 atoms, 6 k-points, cell with vacuum) to 32 s (84 atoms, 9 k-points, cell with vacuum) on 16 vCPUs, summing to 2.4 min.", "r²SCAN single point, 3 runs: from 10 s (14 atoms, 60 k-points) to 17 s (28 atoms, 6 k-points, cell with vacuum) on 4 vCPUs (AMD EPYC), summing to 37 s.", "r²SCAN single point with band energies, 3 runs (cell with vacuum): from 34 s (42 atoms, 12 k-points, bands at 29 k-points) to 68 s (70 atoms, 12 k-points, bands at 29 k-points) on 16 vCPUs (AMD EPYC), summing to 2.8 min.", "r²SCAN single point with band energies, 2 runs (14 atoms, bands at 1 k-point): 9 s (45 k-points) and 10 s (48 k-points) on 4 vCPUs (AMD EPYC).", "HSE06 single point with band energies (14 atoms, 48 k-points, bands at 5 k-points): 27 s on 16 vCPUs (AMD EPYC).", "HSE06 single point, 3 runs (cell with vacuum): from 29 s (28 atoms, 6 k-points) to 57 s (42 atoms, 6 k-points) on 16 vCPUs (AMD EPYC), summing to 2.0 min.", "Together these used 8.4 vCPU-hours.", "These runs were for 3 cuts of its faces together."]}}